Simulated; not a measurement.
{"formula": "NaAg2AlF8", "space_group": "C2/m", "property": "magnetic ground state among collinear orders", "method": {"name": "r²SCAN", "program": "dft", "known_error": "On insulators without a U in our tests, it told rightly whether a magnet has a net moment or is an antiferromagnet in 124 of 135, missed measured ordered moments by 0.4 μB on average, and gave an order to 9 of 22 that really have none. Its competing phases and elements may have used any of our builds. Put on one zero, their energies agreed within 0.13 meV per atom in nine of ten, but about one magnetic run in fifty ended in another state."}, "notes": ["The moments are spins alone, and a site's is that within a sphere whose radius is about 0.4 of its atom's shortest bond.", "A label such as F1 counts that element's sites, in the structure's order."], "caution": "Some of these results are doubtful; see the notes after them.", "structure": {"cell": {"a": 7.07, "b": 6.788, "c": 6.688, "beta": 95.34}, "sites": [["Na", "2a", 0, 0, 0], ["Ag", "4i", 0.4781, 0, 0.7384], ["Al", "2c", 0, 0, 0.5], ["F", "4i", 0.2587, 0, 0.5057], ["F", "4i", 0.3123, 0, 0.0334], ["F", "8j", 0.0114, 0.1813, 0.6991]], "relaxed_in": "r²SCAN", "starting_structure": "a calculated one from the Alexandria database"}, "values": {"magnetic_order": "antiferromagnetic", "kind_of_order_is_decided_in_this_method": true, "net_moment_μB_per_formula_unit": 0.0, "site_moments_μB": {"Ag": [0.56, -0.56], "F1": [0.07, -0.07], "F2": [0.15, -0.15], "F3": [0.05, -0.05]}, "list_of_orders": [{"order": "the ground state's order (spins opposed in none of the Ag–Ag pairs at 3.23 Å, all at 3.48 Å and half at 4.90 Å)", "energy_meV_per_magnetic_atom": -6.3}, {"order": "spins opposed in all of the Ag–Ag pairs at 3.23 Å, all at 3.48 Å and half at 4.90 Å", "energy_meV_per_magnetic_atom": -6.2}, {"order": "spins opposed in none of the Ag–Ag pairs at 3.23 Å, none at 3.48 Å and half at 4.90 Å", "energy_meV_per_magnetic_atom": -4.5}, {"order": "spins opposed in all of the Ag–Ag pairs at 3.23 Å, none at 3.48 Å and half at 4.90 Å", "energy_meV_per_magnetic_atom": -4.5}, {"order": "parallel spins", "energy_meV_per_magnetic_atom": 0}]}, "ground_state": {"method": "r²SCAN", "program": "dft", "energy_above_hull_meV_per_atom": 51}, "notes_on_the_results": {"notes": ["By their coarse meshes of k-points, the list's energies can be several meV off.", "Spins are parallel out to 3.23 Å, and opposed in all of the Ag–Ag pairs at 3.48 Å and in half at 4.90 Å. The spins form (1 1 −1) layers 1.9 to 2.1 Å apart, two up and two down.", "This is the lowest state found from 13 collinear starts. The list's distances and energies, per Ag, are from rougher runs with fewer k-points, on the structure relaxed from parallel spins. With the full k-points, and relaxed only where that promised a gain, this state lies 6.3 meV per Ag below parallel spins. Relaxing this order promised next to no gain, so its structure is the one to which the parallel start relaxed. The list leaves out further states, from −4.1 up.", "Without a U, the gap in r²SCAN of a compound with moments on an open d shell can be several times too narrow."]}}